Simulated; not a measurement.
{"step": "Al(EtCp)Cl* → Al(EtCp)* + Cl*", "abbreviations": {"EtCp": "ethylcyclopentadienyl, C7H9"}, "face": "RuAl(100)", "about": "Part of a network of reactions for the thermal atomic layer deposition of RuAl on itself. The slab was cut from the crystal at rev-vdW-DF2's lattice (a = 2.993 Å), and is 8.8 Å thick, with its lowest 57% of atoms held and Al outermost. In rev-vdW-DF2 it had the lowest surface energy of 8 endings of 5 low-index faces that aren't polar, each in its smallest cell, at chemical potentials midway between those of the film's equilibria with its two neighbouring solids. In rev-vdW-DF2's tests of this slab with Cl, CO and an adatom, a finer k-mesh than the energies' moved an energy of adsorption by up to 0.02 eV (0.9%), a wider cell (where the site was the same) by 0.02 eV (0.9%), and more held layers by 0.02 eV (1.2%), where the percentages are of those energies' mean size.", "method": "Plane-wave PAW DFT in our DFT code. rev-vdW-DF2 made the structures and vibrations, from starts that learned potentials proposed, and r²SCAN+rVV10, optB88-vdW and RPBE are single points on those structures. optB88-vdW is close kin to rev-vdW-DF2, so their agreement shows little, and RPBE has no dispersion, so it binds large fragments too weakly. A star marks what is adsorbed. Each fragment is alone in its cell on a clean face, where a film that grows is crowded and rough. Energies are electronic, with no zero-point energy unless they say so. The slab is Al48Ru36, with its lowest 48 atoms held, in a cell of 1.07 nm² by 27.5 Å, with a dipole correction. Its k-mesh is 2×2 shifted for structures and 3×3 for energies, which are extrapolated from a Gaussian smearing of 0.2 eV. Each energy had a search for lower electronic states. rev-vdW-DF2's also tested for a magnet, and the other methods have spin only where it found one. Wavenumbers are with the slab held still, so by the reduced mass the stretch of a bond to one of its atoms is too low, by up to about half where that atom is much the lighter. Reactants and products are each at their lowest found, and apart, from runs that aren't among those timed here. Atoms count as bonded within 1.22 times the sum of their covalent radii plus 0.1 Å, and hollows of different stacking aren't told apart.", "search": "The learned potential PET-MAD began 18 scans and 40 guesses with the bonds half made, and refined the lowest, which it also tried at 24 other places. Another learned potential climbed from 32 copies of the lowest tops. DFT tried 4 of the lowest paths, and a lower one may exist. Moves between sites and conformers are taken to be faster than the step. One calculator jumped between all these structures, which is the likely cause of any warning on its trajectory's energy.", "known_errors": ["Against 15 barriers of small molecules on Ru, Rh, Ir and NiAl, derived from measurements (three are those of functionals that match molecular beams, one of them RPBE), the mean absolute error was 0.41 eV (46% of the mean size) in rev-vdW-DF2, 0.50 (55%) in r²SCAN+rVV10, 0.35 (39%) in optB88-vdW and 0.16 (18%) in RPBE. On average rev-vdW-DF2 put the 7 from the gas 0.56 eV (77%) too low, the 5 splittings on the surface 0.29 eV (31%) too low and the 3 recombinations 0.28 eV (22%) too high. In rev-vdW-DF2, 29 differences between them of over 0.2 eV (0.87 on average) were 58% off, and 86% had the right sign. So rev-vdW-DF2 missed our pass mark (0.2 eV and 25%, with differences under 50% off and 85% right in sign). RPBE met it. Trends between faces are barely tested. No measured case had a halogen, a precursor or a large ligand, or was on Mo or a silicide.", "In all 26 whole reactions that were checked against tabulated enthalpies (of metal halides, carbonyls and RuO₄), all four methods put the way from the gaseous precursor to the film too far uphill, by a mean 1.6 to 1.9 eV a molecule (47% to 57% of the mean size). Their spread doesn't show this error, and how it's shared among the steps is unknown.", "A random 162 steps were searched again on PET-MAD alone, about three times as hard and from another seed. In rev-vdW-DF2 its top was over 0.1 eV lower (about 14% of a typical barrier) in 24, and that much higher in 11. Only 10 of the lower ones were converged saddles that lead to the products, and those were at most 0.5 eV lower.", "As a test of the program alone, VASP made r²SCAN+rVV10 single points on the same structures for 1099 steps of smaller fragments without spin. Its barriers differed from our DFT code's by a mean 0.004 eV (0.6% of their mean size), and by at most 0.03."], "outcome": "The top is a saddle that was converged on DFT's forces, with a negative curvature along its mode. DFT relaxations from its two sides gave the structures before and after it. Those could stop at 0.05 eV/Å, so either may be a shelf and no true minimum.", "top_above_the_reactants_eV": {"rev-vdW-DF2": 0.32, "r²SCAN+rVV10": 0.35, "optB88-vdW": 0.32, "RPBE": 0.16, "range": "0.19 eV, 66% of their mean size (0.03 eV without RPBE)"}, "reaction_energy_eV": {"rev-vdW-DF2": 0.37, "r²SCAN+rVV10": 0.4, "optB88-vdW": 0.38, "RPBE": 0.1, "range": "0.30 eV, 96% of their mean size (0.03 eV without RPBE)", "signs": "agree"}, "rates": {"about": "By transition-state theory, at kT/h over the highest in free energy of the top and the two sides, with no tunnelling, diffusion or count of equivalent paths. Where two fragments meet, a constant is per site, and is to be multiplied by both coverages. The adsorbate's atoms vibrate harmonically on a rigid slab, with imaginary modes and those under 50 cm⁻¹ raised to that, which understates the entropy of what is loosely bound.", "°C": [200, 300, 400], "forward": {"rev-vdW-DF2_zero_point_change_to_the_top_eV": 0.02, "rev-vdW-DF2_prefactor_over_the_top_at_300_°C_per_s": "4.0e+12", "log10_rate_constant_per_s": {"rev-vdW-DF2": [9.0, 9.7, 10.1], "r²SCAN+rVV10": [8.7, 9.4, 9.9], "optB88-vdW": [9.0, 9.7, 10.1], "RPBE": [10.7, 11.1, 11.3], "range": [2.0, 1.7, 1.4], "range_without_RPBE": [0.3, 0.3, 0.2]}}, "backward": {"rev-vdW-DF2_zero_point_change_to_the_top_eV": 0.0, "rev-vdW-DF2_prefactor_over_the_top_at_300_°C_per_s": "9.4e+11", "log10_rate_constant_per_s": {"rev-vdW-DF2": [12.5, 12.4, 12.4], "r²SCAN+rVV10": [12.5, 12.4, 12.3], "optB88-vdW": [12.6, 12.5, 12.4], "RPBE": [11.3, 11.4, 11.5], "range": [1.3, 1.1, 0.9], "range_without_RPBE": [0.1, 0.1, 0.1]}}}, "in_rev-vdW-DF2": {"apart": {"Al(EtCp)Cl*": "Al to 4 Al and 1 Ru; Cl to 1 Al", "Al(EtCp)*": "Al to 4 Al and 1 Ru", "Cl*": "Cl to 1 Al"}, "along_the_path": {"before": {"eV_against_the_top_on_the_structures_mesh": -0.23, "parting_Al1–Cl18_Å": 2.35, "bonded": "Al to 4 Al and 1 Ru; Cl to 1 Al"}, "top": {"eV_against_the_top_on_the_structures_mesh": 0.0, "parting_Al1–Cl18_Å": 3.51, "bonded": "Al to 4 Al and 1 Ru; Cl to 2 Al"}, "after": {"eV_against_the_top_on_the_structures_mesh": -0.2, "parting_Al1–Cl18_Å": 4.79, "bonded": "Al to 4 Al and 1 Ru; Cl to 1 Al"}}, "at_the_top": {"bonds_to_the_slab_Å": {"Al1–Ru(s)": [2.35], "Al1–Al(s)": [2.81, 2.91, 2.93, 2.99], "Cl18–Al(s)": [2.39, 2.82]}, "own_bonds_Å": {"C2–C6": 1.53, "Al1–C9": 2.25, "C6–C9": 1.5, "Al1–C10": 2.22, "C9–C10": 1.44, "Al1–C12": 2.27, "C10–C12": 1.43, "Al1–C14": 2.31, "C12–C14": 1.42, "Al1–C16": 2.29, "C9–C16": 1.43, "C14–C16": 1.42}, "bader_charge_e": 0.03, "bader_charges_e": {"Al1": 1.7, "C2": 0.02, "C6": 0.07, "C9": -0.21, "C10": -0.26, "C12": -0.21, "C14": -0.21, "C16": -0.22, "Cl18": -0.87}, "work_function_eV": {"clean": 3.36, "with_it": 3.12}, "d_band_centre_of_the_bonded_atoms_when_clean_eV": -1.24, "largest_move_of_a_slab_atom_Å": 0.75, "wavenumbers_cm-1": "30i 15 41 56 68 96 114 140 153 193 203 224 233 244 320 402 474 584 591 632 765 779 793 838 844 872 904 972 1019 1037 1047 1051 1064 1193 1217 1253 1300 1344 1359 1368 1394 1425 1441 1448 1462 2911 2922 2973 2989 3012 3110 3129 3133 3145", "structure_Å": "Al1 0.00 0.00 1.83; C2 -2.50 -2.22 3.75; H3 -3.30 -1.47 3.90; H4 -2.37 -2.35 2.66; H5 -2.85 -3.17 4.16; C6 -1.19 -1.80 4.41; H7 -0.43 -2.58 4.26; H8 -1.34 -1.72 5.50; C9 -0.63 -0.49 3.93; C10 0.76 -0.12 3.91; H11 1.58 -0.80 4.13; C12 0.86 1.24 3.52; H13 1.79 1.80 3.38; C14 -0.45 1.73 3.29; H15 -0.71 2.74 2.96; C16 -1.37 0.67 3.54; H17 -2.45 0.73 3.42; Cl18 1.48 -3.14 2.34; Ru(s) 0.04 -0.18 -0.51; Al(s) 2.32 0.29 0.07; Al(s) -2.25 -0.61 0.08; Al(s) 0.55 -2.47 0.24; Al(s) -0.42 2.13 0.04; Al(s) 2.92 -3.85 0.03"}}, "notes": ["In rev-vdW-DF2, r²SCAN+rVV10, optB88-vdW the top lies below the reactants or the products, so the barrier is only the rise to the higher of those."], "notes_on_the_results": {"doubts": ["The minimum just after the top lies 0.28 eV below the products apart, so the way back from there is that much higher."]}, "run_times": ["a search for a fragment's poses with the learned potential PET-MAD (102 atoms): 893 s on 16 vCPUs (AMD EPYC).", "a search for a step's saddles with the learned potential PET-MAD (102 atoms): 1,272 s on 16 vCPUs (AMD EPYC).", "rev-vdW-DF2 search for a saddle and its ends in our DFT code, with the learned potential PET-MAD choosing the steps, 2 runs (102 atoms): 745 to 1,238 s each on 16 vCPUs (AMD EPYC).", "rev-vdW-DF2 relaxation of a slab in our DFT code (84 atoms): 28 s on 16 vCPUs (AMD EPYC).", "rev-vdW-DF2 single point on a slab in our DFT code, with a search for lower electronic states, 3 runs (84 to 102 atoms): 16 to 356 s each on 16 vCPUs (AMD EPYC).", "r²SCAN+rVV10 single point on a slab in our DFT code, with a search for lower electronic states, 2 runs (84 to 102 atoms): 105 to 174 s each on 16 vCPUs (AMD EPYC).", "optB88-vdW single point on a slab in our DFT code, with a search for lower electronic states, 2 runs (84 to 102 atoms): 30 to 100 s each on 16 vCPUs (AMD EPYC).", "RPBE single point on a slab in our DFT code, with a search for lower electronic states, 2 runs (84 to 102 atoms): 25 to 64 s each on 16 vCPUs (AMD EPYC).", "searches for saddles and their ends with a learned potential, and not DFT (102 atoms): 11 s on one shared H100.", "rev-vdW-DF2 force constants of an adsorbate by finite differences in our DFT code, 3 runs (102 atoms): 448 to 634 s each on 16 vCPUs (AMD EPYC, Intel Xeon)."]}